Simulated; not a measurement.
{"formula": "MoF5", "space_group": "C2/c", "property": "a calculation that gave no result", "of": {"calculation": "magnetocrystalline anisotropy", "settings": {"functional": "r2SCAN", "self-consistent": false}}, "method": {"name": "magnetocrystalline anisotropy, for the crystal as relaxed in r²SCAN+U+rVV10 (U = 2.7 eV on Mo)", "program": "dft"}, "notes": ["The remaining notes are on the crystal's structure and ground state.", "r²SCAN+U+rVV10 can choose the wrong magnetic order, or give one to a crystal that really has none.", "A U can give moments to a compound with one d electron that really has none, as it does the metal SrVO₃, and VO₂, whose ions really pair."], "caution": "The crystal's structure or ground state is in some doubt; see the notes after the results.", "structure": {"cell": {"a": 9.556, "b": 4.802, "c": 7.48, "beta": 113.54}, "sites": [["Mo", "4a", 0, 0, 0], ["F", "4e", 0, 0.1569, 0.25], ["F", "8f", 0.0955, 0.3145, 0.9587], ["F", "8f", 0.1918, 0.1419, 0.6371]], "relaxed_in": "r²SCAN+U+rVV10 (U = 2.7 eV on Mo)", "starting_structure": "a calculated one from the Materials Project"}, "ground_state": {"method": "r²SCAN+U+rVV10", "program": "dft", "energy_above_hull_meV_per_atom": 53, "magnetic_order": "ferromagnetic", "kind_of_order_is_decided_in_this_method": false}, "notes_on_the_results": {"notes": ["The anisotropy is not settled, since second variation couldn't be solved, and self-consistent runs alone aren't made for an order of so low a symmetry. The finest k-mesh has 100 points, with a smearing of 0.05 eV.", "The remaining notes are on the crystal's structure and ground state.", "The crystal's relaxation moved far from the starting structure.", "The crystal lies 53 meV per atom above another structure of this formula, one from the Materials Project in space group C2/m.", "The magnetic order is undecided, since the lowest states are too close to rank with confidence.", "The gap in r²SCAN+U+rVV10 may be too narrow, but a U on Mo or W can also open a gap in a crystal that is really a metal."]}, "run_times": {"this_calculation": ["r²SCAN single point with force-theorem magnetic anisotropy, stopped by an error (12 atoms, 60 k-points, spin-polarised): 12 s on 16 vCPUs (AMD EPYC).", "r²SCAN single point, 2 runs (12 atoms, spin-polarised): 26 s (60 k-points) and 30 s (100 k-points) on 4 vCPUs (Intel Xeon).", "pymatgen, Ewald sums of magnetic dipoles: 1 s on 4 vCPUs (AMD EPYC).", "Together these used 7.0 vCPU-minutes."]}}